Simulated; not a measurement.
{"formula": "K2ReBr2Cl4", "space_group": "C2/m", "property": "Bader charges", "method": {"name": "r²SCAN+rVV10, with Bader's analysis of the density", "program": "our DFT code", "known_error": "In our tests on over 100 crystals, our DFT code's and VASP's mean charges of an element differed by 0.01 e in the median, and by about 0.3 e at most, in perchlorates, where our DFT code's match a calculation with all the electrons."}, "notes": ["A Bader charge is not an oxidation state: in a salt it's usually smaller, and in an alloy it also counts how the atoms share the space.", "Our own script averages the atoms' charges, and gives any maximum of the density on a bond between two like atoms of a non-metal or metalloid to those atoms.", "The values leave out spin–orbit coupling.", "The remaining notes are on the crystal's structure and ground state.", "Without a U, the gap in r²SCAN+rVV10 of a compound with moments on an open d shell can be several times too narrow.", "With spin–orbit coupling a gap in r²SCAN+rVV10 is usually too narrow, so it needn't be nearer the real one than the gap without.", "The magnetic orders were compared without spin–orbit coupling, which is strong on Re, and can change which is lowest.", "r²SCAN+rVV10 can choose the wrong magnetic order, or give one to a crystal that really has none."], "structure": {"cell": {"a": 12.241, "b": 6.957, "c": 7.043, "beta": 124.94}, "sites": [["K", "4i", 0.2492, 0, 0.7693], ["Re", "2a", 0, 0, 0], ["Br", "4i", 0.2485, 0, 0.2964], ["Cl", "8j", 0.0235, 0.2393, 0.788]], "relaxed_in": "r²SCAN+rVV10", "starting_structure": "a calculated one from the Alexandria database"}, "values": {"mean_charges_e": {"K": 0.88, "Re": 1.71, "Br": -0.52, "Cl": -0.6}, "mean_basin_volumes_Å3": {"K": 21.7, "Re": 13.8, "Br": 34.5, "Cl": 29.9}}, "ground_state": {"method": "r²SCAN+rVV10", "program": "our DFT code", "energy_above_hull_meV_per_atom": 3, "magnetic_order": "antiferromagnetic"}, "run_times": {"this_property": ["Our DFT code, r²SCAN+rVV10 single point with Bader charges (18 atoms, 90 k-points, spin-polarised): 26 s on 16 vCPUs (AMD EPYC)."]}}